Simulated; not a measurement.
{"title": "CCl₄(g) → CCl₃* + Cl*, at two bonded surface atoms (bare Ga and bare As) on GaAs(111)A-2×2", "sort": "dissociative adsorption", "process": "epitaxy on GaAs from the vapour, or its doping, pretreatment or contamination", "equation": "CCl₄(g) → CCl₃* + Cl*", "surface": "GaAs(111)A-2×2: one Ga vacancy in each 2×2 unit. It is clean. The site is two bonded surface atoms (Ga and As), which are bare. In the equation, * marks a group on the surface.", "molecules": ["carbon tetrachloride"], "series": [{"series": "dissociative adsorption, as the face changes (reaction: CCl₄(g) → CCl₃* + Cl*; crystal: GaAs; cover of the other sites: none)", "what_changes": "the face", "here": "(111)A-2×2, at two bonded surface atoms (bare Ga and bare As)"}, {"series": "dissociative adsorption, as the reaction changes (crystal: GaAs; face: (111)A-2×2; cover of the other sites: none; at two bonded surface atoms (bare Ga and bare As))", "what_changes": "the reaction", "here": "CCl₄(g) → CCl₃* + Cl*"}, {"series": "dissociative adsorption, as the crystal changes (reaction: CCl₄(g) → CCl₃* + Cl*; face: (111)A-2×2; cover of the other sites: none; site: two bonded surface atoms)", "what_changes": "the crystal", "here": "GaAs, at two bonded surface atoms (bare Ga and bare As)"}], "method": {"slab": "The slab has 8 atomic layers, and was built at the bulk's r²SCAN+rVV10 lattice constants. Its lowest two layers are held, as is the underside's ending of H on three dangling bonds in four. The top's reconstruction and cover were chosen, and weren't tested against others. For this record DFT relaxed all but the 33 held atoms of the slab's 102 (Ga₄₅As₄₈H₉), in a periodic cell of 13.83 by 13.83 Å at 60° (1.66 nm²) that is 30 Å high.", "dft": "Plane-wave PAW DFT in our DFT code, with a cutoff of 510 eV (around which the plane waves fade out), a 2×2 mesh of k-points shifted from Γ by 0.5 and 0.5 of a step, Gaussian smearing of 0.02 eV and a dipole correction. Each gas is one molecule in a box, at the same cutoff. Structures were converged on r²SCAN+rVV10's own forces, to 0.03 eV/Å unless a doubt says otherwise, by our optimiser, in which a learned potential only chooses the next point. Each energy is then a single point with a search for lower electronic states, magnetic ones included. The values in HSE06-D3(BJ), rev-vdW-DF2 and RPBE are such single points on r²SCAN+rVV10's structures, and not those methods' own minima or saddles. RPBE has no dispersion term, so can put a state that dispersion binds, as it does a large adsorbed molecule, far too high. The values on a finer k-mesh are single points on the same structures.", "search": "Paths were searched with the potential PET-MAD (PET-MAD-S 1.6, learned from r²SCAN without spin), with D3(BJ) added. From 2 choices of reacting atoms it relaxed 94 poses with the bonds half made, tried to climb from 2 of them to saddles, and drove the bonds from 10 other starts, and found 4 paths, repeats included. The choices were of these sorts: CCl₃ goes to the Ga atom and Cl to the As atom; CCl₃ goes to the As atom and Cl to the Ga atom. One of the lowest paths was then tried in DFT. Each saddle has a negative curvature in DFT, and was followed down on both sides. A lower path, or another reaction altogether, may exist. Any barrier between the gas and the path's start wasn't searched for in DFT.", "zero_point_terms": "They are harmonic, from the vibrations of 11 atoms at and around the reacting bonds, with all the others held. Each is for r²SCAN+rVV10's own states, and needn't suit a method whose value is between others.", "warnings": "The optimiser's points go through the program's interface for dynamics, which can warn of a trajectory's energy whenever the search jumps to an unrelated structure. A real change of electronic state at a given structure shows against its single point, and is then listed as a doubt."}, "known_errors": ["This sort of step missed our check against measurements. Against 3 measured activation energies of hydrides' and HCl's sticking on Si(001) and Ge(001), with zero-point terms added and the lowest of our mechanisms for each, r²SCAN+rVV10 was off by 0.33 eV on average (98% of their mean size), and too low in each. On the same structures the error was 0.26 eV (77%) in HSE06-D3(BJ), 0.21 eV (62%) in rev-vdW-DF2, 0.19 eV (57%) in RPBE. An apparent activation energy of sticking is only a rough measure of the saddle's energy from the gas.", "In 94 random steps of this kind, a second search with two to four times the tries found a path more than 0.1 eV lower, or one with no barrier, in 6, where barriers averaged 1.0 eV. Six slower ones hadn't ended, and neither search can find a mechanism that wasn't among its routes.", "On our structures, mostly of non-metals, VASP's single points repeated 133 of r²SCAN+rVV10's barriers to 0.008 eV on average (1% of their mean size), and 159 reaction energies to 0.012 eV (1%). A finer k-mesh moved such values by under 0.01 eV on average (under 1%), and by 0.17 eV at most.", "Energies are electronic ones, extrapolated to no smearing, with no zero-point, thermal or entropy terms and no spin–orbit coupling. They hold for this slab and coverage, and the slab's size wasn't varied for this case."], "doubts": ["Some of these results are doubtful; see the notes after them."], "reacting_bonds": {"site_and_mechanism": "CCl₃ goes to the As atom and Cl to the Ga atom", "bonds_to_form": ["C103–As13", "Cl104–Ga4"], "bonds_to_break": ["C103–Cl104"]}, "outcome": "Two saddles were found on the path.", "values": [{"quantity": "barrier", "definition": "The energy of saddle 1 less that of the path's start. It's the path's largest rise from a minimum to a later saddle.", "eV": {"r²SCAN+rVV10": 0.37, "HSE06-D3(BJ)": 0.67, "rev-vdW-DF2": 0.34, "RPBE": 0.39, "r²SCAN+rVV10 on a finer k-mesh": 0.37}, "agreement": "The slab's 3 methods with dispersion span 0.33 eV, or 89% of r²SCAN+rVV10's value.", "zero_point_term_to_add_eV": {"r²SCAN+rVV10": -0.03}}, {"quantity": "saddle's energy from the gas", "definition": "The energy of saddle 1 less that of the reactants apart. It's negative where the saddle lies below the gas's level.", "eV": {"r²SCAN+rVV10": -0.05, "HSE06-D3(BJ)": 0.15, "rev-vdW-DF2": -0.01, "RPBE": 0.63, "r²SCAN+rVV10 on a finer k-mesh": -0.05}, "agreement": "The slab's 3 methods with dispersion disagree on the sign, and span 0.20 eV. RPBE, without dispersion, has the opposite sign to r²SCAN+rVV10.", "zero_point_term_to_add_eV": {"r²SCAN+rVV10": -0.02}}, {"quantity": "reverse barrier", "definition": "The energy of saddle 1 less that of the path's end. It's the largest such rise on the way back from the path's end. In RPBE, another of the path's saddles or minima gives a larger value, which is the one given.", "eV": {"r²SCAN+rVV10": 0.76, "HSE06-D3(BJ)": 1.01, "rev-vdW-DF2": 0.64, "RPBE": 0.53, "r²SCAN+rVV10 on a finer k-mesh": 0.76}, "agreement": "The slab's 3 methods with dispersion span 0.37 eV, or 49% of r²SCAN+rVV10's value.", "zero_point_term_to_add_eV": {"r²SCAN+rVV10": -0.02}}, {"quantity": "largest rise", "definition": "Each method's own largest rise from one state to a later one, between the reactants and the products, among the states that it calculated. In r²SCAN+rVV10 it's from the path's start to saddle 1.", "eV": {"r²SCAN+rVV10": 0.37, "HSE06-D3(BJ)": 0.67, "rev-vdW-DF2": 0.34, "RPBE": 0.63, "r²SCAN+rVV10 on a finer k-mesh": 0.37}, "agreement": "The slab's 3 methods with dispersion span 0.33 eV, or 89% of r²SCAN+rVV10's value.", "zero_point_term_to_add_eV": {"r²SCAN+rVV10": -0.03}}, {"quantity": "adsorption energy", "definition": "The energy of the path's start less that of the reactants apart. It's negative where the gas binds, before it reacts. Only places near the reacting sites were searched.", "eV": {"r²SCAN+rVV10": -0.42, "HSE06-D3(BJ)": -0.52, "rev-vdW-DF2": -0.35, "RPBE": 0.24, "r²SCAN+rVV10 on a finer k-mesh": -0.42}, "agreement": "The slab's 3 methods with dispersion agree on the sign, and span 0.17 eV, or 40% of r²SCAN+rVV10's value. RPBE, without dispersion, has the opposite sign to r²SCAN+rVV10.", "zero_point_term_to_add_eV": {"r²SCAN+rVV10": 0.01}}, {"quantity": "reaction energy", "definition": "The energy of the path's end less that of the reactants apart. It's negative where the step releases energy. The product is the minimum in which this path ends, and may not be the lowest.", "eV": {"r²SCAN+rVV10": -0.81, "HSE06-D3(BJ)": -0.86, "rev-vdW-DF2": -0.65, "RPBE": 0.3, "r²SCAN+rVV10 on a finer k-mesh": -0.81}, "agreement": "The slab's 3 methods with dispersion agree on the sign, and span 0.21 eV, or 26% of r²SCAN+rVV10's value. RPBE, without dispersion, has the opposite sign to r²SCAN+rVV10.", "zero_point_term_to_add_eV": {"r²SCAN+rVV10": 0.0}}, {"quantity": "reaction energy to the lowest product found", "definition": "The same equation's energy, to the lowest product of a separate search over sites and conformers, which a learned potential proposed and DFT relaxed. No path to that product was calculated. This case's series take this value. Its route or site, before it relaxed: CCl₃ goes to the Ga atom and Cl to the As atom. In it Ga4 is bonded to C103, As17, As14 and As13; As13 is bonded to Cl104, Ga3, Ga4 and Ga25; C103 is bonded to Cl105, Cl106, Cl107 and Ga4; Cl104 is bonded to As13.", "eV": {"r²SCAN+rVV10": -0.92, "HSE06-D3(BJ)": -1.02, "rev-vdW-DF2": -0.72, "RPBE": 0.15, "r²SCAN+rVV10 on a finer k-mesh": -0.92}, "agreement": "The slab's 3 methods with dispersion agree on the sign, and span 0.30 eV, or 33% of r²SCAN+rVV10's value. RPBE, without dispersion, has the opposite sign to r²SCAN+rVV10."}], "rate_constants": {"about": "log₁₀ of rates in s⁻¹ over one saddle at one site, by harmonic transition-state theory. Each takes its method's energies, and r²SCAN+rVV10's quantum vibrations of the atoms that the zero-point terms cover, with those under 50 cm⁻¹ raised to that. The spread is that of the methods with dispersion. It isn't the whole error, since tunnelling, other paths, anharmonic motion and the other atoms' entropy are left out. None is given where a barrier is too low for the theory, or from a molecule that the method binds by under 3kT. They haven't been checked against measurements, and aren't rates of growth or etching.", "tables": [{"of": "From the gas over saddle 1. It's for a free site and an ideal gas at 1 Torr, and holds while adsorbed molecules mostly desorb again. None is given where they would mostly fill the site.", "rates": [{"celsius": 400, "log10_per_second": {"r²SCAN+rVV10": 2.4, "HSE06-D3(BJ)": 1.0, "rev-vdW-DF2": 2.2, "RPBE": -2.7}, "spread_in_decades": 1.4}, {"celsius": 550, "log10_per_second": {"r²SCAN+rVV10": 2.5, "HSE06-D3(BJ)": 1.3, "rev-vdW-DF2": 2.3, "RPBE": -1.6}, "spread_in_decades": 1.2}, {"celsius": 700, "log10_per_second": {"r²SCAN+rVV10": 2.6, "HSE06-D3(BJ)": 1.6, "rev-vdW-DF2": 2.4, "RPBE": -0.9}, "spread_in_decades": 1.0}]}, {"of": "From the path's start over saddle 1. The molecule can desorb instead, so this doesn't rank gases by how readily they react.", "rates": [{"celsius": 400, "log10_per_second": {"r²SCAN+rVV10": 10.2, "HSE06-D3(BJ)": 8.0, "rev-vdW-DF2": 10.5, "RPBE": null}, "spread_in_decades": 2.5}, {"celsius": 550, "log10_per_second": {"r²SCAN+rVV10": 10.7, "HSE06-D3(BJ)": 8.9, "rev-vdW-DF2": 10.9, "RPBE": null}, "spread_in_decades": 2.0}, {"celsius": 700, "log10_per_second": {"r²SCAN+rVV10": 11.1, "HSE06-D3(BJ)": 9.6, "rev-vdW-DF2": 11.2, "RPBE": null}, "spread_in_decades": 1.6}]}, {"of": "Backwards from the path's end over saddle 1. In RPBE another saddle or minimum gives a larger rise, so there the step is probably slower.", "rates": [{"celsius": 400, "log10_per_second": {"r²SCAN+rVV10": 7.6, "HSE06-D3(BJ)": 5.8, "rev-vdW-DF2": 8.6, "RPBE": 10.8}, "spread_in_decades": 2.8}, {"celsius": 550, "log10_per_second": {"r²SCAN+rVV10": 8.7, "HSE06-D3(BJ)": 7.2, "rev-vdW-DF2": 9.5, "RPBE": 11.3}, "spread_in_decades": 2.3}, {"celsius": 700, "log10_per_second": {"r²SCAN+rVV10": 9.4, "HSE06-D3(BJ)": 8.1, "rev-vdW-DF2": 10.1, "RPBE": 11.6}, "spread_in_decades": 2.0}]}]}, "notes": ["Where two minima follow each other on the path, the saddle between them wasn't located. They can differ in conformation or in bonding.", "In HSE06-D3(BJ) the total moment of intermediate 2 doesn't fit the number of electrons, since levels are partly filled over the k-points. A state with a gap may lie lower in that method."], "states": {"about": "All of these are r²SCAN+rVV10's, unless a key names another method. An atom's number is its place in the cell, and a bonded neighbour is any atom within about 1.3 times the sum of the covalent radii, which at a saddle can be a mere contact. Energies count from the surface before the step, with any arriving gas far away. An imaginary wavenumber is from DFT's curvature along a direction that the optimiser's model gave, so its size is a lower limit. Atoms' moments are Hirshfeld's. A slab's gap and edges are those of the whole thin slab at its k-points, surface states and underside included, so they aren't the material's own. Those points omit Γ, so they can overstate even the slab's gap, and serve only to compare states. Where a molecule has no bound empty level, its LUMO is a state of its box. The dipole is the whole cell's, and is positive where its positive end is on top.", "in_order": [{"state": "the surface before the step", "is": "a minimum", "bonded_neighbours_Å": {"Ga4": "As13 2.40, As17 2.40, As14 2.49", "As13": "Ga4 2.40, Ga3 2.40, Ga25 2.50"}, "bader_charges_e": {"Ga4": 0.63, "As13": -0.56}, "gap_eV": {"r²SCAN+rVV10": 1.33, "HSE06-D3(BJ)": 1.68}, "band_edges_from_the_vacuum_eV": {"r²SCAN+rVV10": {"highest_filled": -4.57, "lowest_empty": -3.23}, "HSE06-D3(BJ)": {"highest_filled": -4.68, "lowest_empty": -2.99}}, "dipole_e_Å": 0.04}, {"state": "the arriving gas", "is": "a molecule of CCl₄", "lengths_Å": {"C103–Cl104": 1.77}, "bonded_neighbours_Å": {"C103": "Cl104 1.77, Cl106 1.77, Cl107 1.77, Cl105 1.77", "Cl104": "C103 1.77"}, "bader_charges_e": {"C103": 0.54, "Cl104": -0.13}, "homo_lumo_gap_eV": {"r²SCAN+rVV10": 5.31, "HSE06-D3(BJ)": 6.55}}, {"state": "the path's start", "is": "a minimum", "energy_eV": -0.42, "lengths_Å": {"C103–As13": 4.15, "Cl104–Ga4": 3.09, "C103–Cl104": 1.79}, "bonded_neighbours_Å": {"Ga4": "As13 2.40, As17 2.40, As14 2.50", "As13": "Ga3 2.40, Ga4 2.40, Ga25 2.48", "C103": "Cl106 1.76, Cl105 1.77, Cl107 1.78, Cl104 1.79", "Cl104": "C103 1.79"}, "bader_charges_e": {"Ga4": 0.66, "As13": -0.55, "C103": 0.53, "Cl104": -0.16, "sum over the atoms from the gas": -0.03}, "gap_eV": {"r²SCAN+rVV10": 1.33, "HSE06-D3(BJ)": 1.69}, "dipole_e_Å": 0.18}, {"state": "saddle 1", "is": "a saddle", "energy_eV": -0.05, "lengths_Å": {"C103–As13": 4.1, "Cl104–Ga4": 2.44, "C103–Cl104": 2.22}, "angles_deg": {"Cl104–C103–As13": 65, "C103–Cl104–Ga4": 111}, "imaginary_wavenumber_per_cm": 281, "bonded_neighbours_Å": {"Ga4": "As17 2.43, As13 2.43, As14 2.52, Cl104 2.44", "As13": "Ga3 2.39, Ga4 2.43, Ga25 2.46", "C103": "Cl106 1.72, Cl105 1.72, Cl107 1.73, Cl104 2.22", "Cl104": "C103 2.22, Ga4 2.44"}, "bader_charges_e": {"Ga4": 0.78, "As13": -0.55, "C103": 0.47, "Cl104": -0.41, "sum over the atoms from the gas": -0.28}, "moments_muB": {"cell": 0.09, "C103": 0.18}, "gap_eV": {"r²SCAN+rVV10": 0.03, "HSE06-D3(BJ)": 0.1}, "dipole_e_Å": 0.1}, {"state": "intermediate 1", "is": "a minimum", "energy_eV": -0.61, "lengths_Å": {"C103–As13": 3.97, "Cl104–Ga4": 2.22, "C103–Cl104": 3.44}}, {"state": "intermediate 2", "is": "a minimum", "energy_eV": -0.7, "lengths_Å": {"C103–As13": 3.78, "Cl104–Ga4": 2.21, "C103–Cl104": 4.58}, "bonded_neighbours_Å": {"Ga4": "Cl104 2.21, As17 2.46, As13 2.47, As14 2.53", "As13": "Ga3 2.38, Ga25 2.44, Ga4 2.47", "C103": "Cl105 1.69, Cl107 1.71, Cl106 1.72", "Cl104": "Ga4 2.21"}, "bader_charges_e": {"Ga4": 0.93, "As13": -0.55, "C103": 0.4, "Cl104": -0.65, "sum over the atoms from the gas": -0.66}, "moments_muB": {"cell": 1.0, "C103": 0.56, "Cl105": 0.15, "Cl106": 0.13, "Cl107": 0.13}, "gap_eV": {"r²SCAN+rVV10": 0.0, "HSE06-D3(BJ)": 0.0}, "dipole_e_Å": -0.32}, {"state": "saddle 2", "is": "a saddle", "energy_eV": -0.46, "lengths_Å": {"C103–As13": 2.81, "Cl104–Ga4": 2.2, "C103–Cl104": 3.96}, "angles_deg": {"Cl104–C103–As13": 69, "C103–Cl104–Ga4": 77}, "imaginary_wavenumber_per_cm": 134, "bonded_neighbours_Å": {"Ga4": "Cl104 2.20, As17 2.46, As13 2.50, As14 2.50", "As13": "Ga3 2.40, Ga25 2.49, Ga4 2.50", "C103": "Cl105 1.72, Cl106 1.74, Cl107 1.76", "Cl104": "Ga4 2.20"}, "bader_charges_e": {"Ga4": 0.94, "As13": -0.47, "C103": 0.35, "Cl104": -0.64, "sum over the atoms from the gas": -0.77}, "moments_muB": {"cell": 0.0, "C103": -0.36, "As17": 0.11}, "gap_eV": {"r²SCAN+rVV10": 0.12, "HSE06-D3(BJ)": 0.28}, "dipole_e_Å": -0.4}, {"state": "the path's end", "is": "a minimum", "energy_eV": -0.81, "lengths_Å": {"C103–As13": 2.13, "Cl104–Ga4": 2.21, "C103–Cl104": 3.84}, "bonded_neighbours_Å": {"Ga4": "Cl104 2.21, As17 2.42, As14 2.49, As13 2.53", "As13": "C103 2.13, Ga3 2.43, Ga4 2.53, Ga25 2.68", "C103": "Cl105 1.76, Cl106 1.78, Cl107 1.81, As13 2.13", "Cl104": "Ga4 2.21"}, "bader_charges_e": {"Ga4": 0.95, "As13": -0.22, "C103": 0.21, "Cl104": -0.63, "sum over the atoms from the gas": -0.97}, "gap_eV": {"r²SCAN+rVV10": 1.0, "HSE06-D3(BJ)": 1.42}, "dipole_e_Å": -0.46}]}, "structures": {"about": "Positions in Å of the reacting groups and the atoms that hold them, with the vacuum along +z. The slab is periodic in its plane, so two bonded atoms may be printed a cell apart. The minima and saddles are r²SCAN+rVV10's.", "the path's start": "Ga3 12.58 2.14 17.43; Ga4 9.40 3.98 17.47; As13 10.22 1.72 17.37; As14 6.91 3.99 17.29; As17 10.23 6.24 17.41; Ga25 10.37 1.98 14.90; C103 10.36 3.08 21.29; Cl104 8.94 3.85 20.52; Cl105 10.41 3.54 23.00; Cl106 10.24 1.33 21.13; Cl107 11.84 3.65 20.48", "saddle 1": "Ga3 12.57 2.14 17.43; Ga4 9.37 3.97 17.74; As13 10.22 1.72 17.37; As14 6.90 3.99 17.28; As17 10.23 6.22 17.41; Ga25 10.37 1.99 14.93; C103 10.57 2.96 21.26; Cl104 8.91 3.91 20.13; Cl105 10.39 3.58 22.86; Cl106 10.30 1.27 21.12; Cl107 12.01 3.50 20.46", "saddle 2": "Ga3 12.68 2.20 17.56; Ga4 9.28 4.08 18.06; As13 10.30 1.88 17.45; As14 6.91 4.01 17.28; As17 10.26 6.22 17.37; Ga25 10.34 1.95 14.96; C103 10.86 0.87 20.02; Cl104 9.02 4.38 20.23; Cl105 9.31 0.97 20.76; Cl106 11.64 -0.66 20.30; Cl107 11.94 2.20 20.40", "the path's end": "Ga3 12.82 2.27 17.56; Ga4 9.23 4.35 18.11; As13 10.39 2.16 17.59; As14 6.90 4.06 17.26; As17 10.29 6.39 17.37; Ga25 10.30 1.88 14.92; C103 10.45 1.41 19.58; Cl104 8.77 4.80 20.22; Cl105 8.84 1.37 20.28; Cl106 11.26 -0.13 19.94; Cl107 11.46 2.67 20.40"}, "notes_on_the_results": {"doubts": ["In intermediate 1 and intermediate 2 the total moment doesn't fit the number of electrons, since levels are partly filled. That is no true spin state of one reacting site."]}, "run_times": ["relaxations with the learned potential PET-MAD and D3(BJ) (102 atoms): 23 s on 8 vCPUs (AMD EPYC).", "search for the step's paths with the learned potential PET-MAD and D3(BJ) (107 atoms): 3,242 s on 16 vCPUs (Intel Xeon).", "r²SCAN+rVV10 relaxation in our DFT code, with the learned potential PET-MAD choosing the steps, 4 runs (102 to 107 atoms): 106 to 1,246 s each on 16 vCPUs (AMD EPYC, Intel Xeon).", "r²SCAN+rVV10 single point in our DFT code, with a search for lower electronic states, 9 runs (102 to 107 atoms): 261 to 2,186 s each on 16 vCPUs (AMD EPYC, Intel Xeon).", "r²SCAN+rVV10 relaxation of a molecule in our DFT code, with the learned potential PET-MAD choosing the steps (5 atoms): 31 s on 8 vCPUs (Intel Xeon).", "r²SCAN+rVV10 single point of a molecule in our DFT code, with a search for lower electronic states, 2 runs (5 atoms): 20 to 38 s each on 8 vCPUs (AMD EPYC 9755, Intel Xeon).", "r²SCAN+rVV10 search for saddles and their ends in our DFT code, with the learned potential PET-MAD choosing the steps (107 atoms): 3,640 s on 16 vCPUs (AMD EPYC).", "r²SCAN+rVV10 search for saddles and their ends in our DFT code, with the learned potential PET-MAD choosing the steps (107 atoms): 4,715 s on 32 vCPUs (AMD EPYC).", "r²SCAN+rVV10 single point in our DFT code, with a search for lower electronic states, 6 runs (107 atoms): 216 to 716 s each on 32 vCPUs (AMD EPYC, Intel Xeon).", "search for the lowest product with the learned potential PET-MAD and D3(BJ) (107 atoms): 321 s on 16 vCPUs (AMD EPYC).", "rev-vdW-DF2 single point in our DFT code, with a search for lower electronic states, 2 runs (102 to 107 atoms): 348 to 386 s each on 16 vCPUs (AMD EPYC, Intel Xeon).", "RPBE single point in our DFT code, with a search for lower electronic states, 2 runs (102 to 107 atoms): 318 to 469 s each on 16 vCPUs (AMD EPYC, AMD EPYC 9755).", "HSE06-D3(BJ) single point in our DFT code, with a search for lower electronic states (107 atoms): 37 s on one H100.", "ωB97M-V single point in our DFT code, with a search for lower electronic states (107 atoms): 121 s on one H100.", "r²SCAN+rVV10 single point in our DFT code, with a search for lower electronic states, 2 runs (102 to 107 atoms): 330 to 416 s each on 60 vCPUs (AMD EPYC).", "rev-vdW-DF2 single point of a molecule in our DFT code, with a search for lower electronic states (5 atoms): 46 s on 8 vCPUs (Intel Xeon).", "RPBE single point of a molecule in our DFT code, with a search for lower electronic states (5 atoms): 25 s on 8 vCPUs (Intel Xeon).", "HSE06-D3(BJ) single point of a molecule in our DFT code, with a search for lower electronic states (5 atoms): 46 s on 8 vCPUs (Intel Xeon).", "HSE06-D3(BJ) single point in our DFT code, with a search for lower electronic states (102 atoms): 1,688 s on 32 vCPUs (AMD EPYC 9755).", "rev-vdW-DF2 single points on 5 structures in our DFT code, with a search for lower electronic states (107 atoms): 1,599 s on 32 vCPUs (AMD EPYC).", "RPBE single points on 5 structures in our DFT code, with a search for lower electronic states (107 atoms): 3,118 s on 32 vCPUs (Intel Xeon).", "HSE06-D3(BJ) single points on 5 structures in our DFT code, with a search for lower electronic states (107 atoms): 220 s on one H100.", "r²SCAN+rVV10 single points on 5 structures in our DFT code, with a search for lower electronic states (107 atoms): 6,457 s on 60 vCPUs (Intel Xeon).", "r²SCAN+rVV10 force constants by finite differences in our DFT code, 3 runs (102 to 107 atoms): 2,352 to 3,579 s each on 16 vCPUs (AMD EPYC 9755, Intel Xeon).", "r²SCAN+rVV10 force constants by finite differences in our DFT code (5 atoms): 193 s on 8 vCPUs (Intel Xeon).", "r²SCAN+rVV10 force constants by finite differences in our DFT code, 3 runs (107 atoms): 2,108 to 9,386 s each on 32 vCPUs (AMD EPYC, Intel Xeon)."]}